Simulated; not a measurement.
{"material": "P6₃/mcm Y₅Ge₃(10-10) on I4/m Ti₄O₅(100)", "family": "joints between two conductors", "design": {"substrate": "Ti4O5", "film": "Y5Ge3", "fit": 1}, "method": "One abrupt interface between two stoichiometric slabs in vacuum, at 0 K, with the film strained to the substrate. Indices are on the axes of each space group's standard setting. Each crystal was relaxed beforehand in r²SCAN+rVV10 in VASP. The learned potential PET-MAD ranked its faces and endings, and with D3 chose the arrangement, and but for magnetic metals and some other magnets set the film's thinning and inner displacements and each slab's far face, which DFT holds as they are. r²SCAN+rVV10 in our DFT code (PAW, 480 eV, dipole correction) relaxed up to 6 Å on each side of the interface, and the same atoms of each slab alone, for up to three pairs of endings. The values are those of the pair with the highest work of separation less the cost of its two cuts, which is the potential's less what the bare slabs gain in DFT.", "check_against_measurements": {"summary": "The works were compared with published values for 30 pairs. The 6 pairs of solid elements, whose values rest on estimated surface energies, were 0.27 J/m² off (root mean square), but the 24 of a metal on a carbide, nitride or boride, mostly measured as liquid drops and then raised by 28% (the median by which the solid metals' calculated surface energies exceed their liquids' measured surface tensions), were 1.3 J/m² too high on average, and their differences hardly beat predicting none (1.15 against 1.26 J/m²). The work functions of 41 faces, nearly all of elements, were 0.31 eV off, and 0.11 eV too low on average. Works between other compounds, and the distance, are unchecked. About a fifth of the library was added after this comparison: most of its magnets, ordered alloys and semimetals, every crystal of over 24 atoms, and those with Pr, Nd or a noble gas.", "properties": {"work of separation": {"bar": "missed, with an error in a change of 1.18 J/m², against a bar of 0.45 and 1.44 for predicting no change", "least_change_taken_as_resolved": "1.45 J/m²"}, "contact potential": {"bar": "missed, with an error in a change of 0.41 eV, against a bar of 0.30 and 0.82 for predicting no change", "least_change_taken_as_resolved": "0.45 eV"}}}, "warnings": ["Nothing tests how far the two crystals would react in time, or whether this interface could be grown. Other faces, endings or oxygen contents can give very different values."], "substrate": {"formula": "Ti4O5", "space_group": "I4/m", "lattice_lengths_A": [6.59, 6.59, 4.143], "face": "(100)", "cells_in_the_ending": 1, "outer_planes_before_relaxing": "TiO, TiO at 0.7 Å, TiO at 1.4 Å, TiO at 2.0 Å", "on_the_relaxed_bare_face": "each element's outermost atom lies at a depth of 0.0 Å for O and 0.4 Å for Ti", "bare_work_function_eV": 2.82}, "film": {"formula": "Y5Ge3", "space_group": "P6_3/mcm", "lattice_lengths_A": [8.473, 8.473, 6.415], "face": "(10-10)", "cells_in_the_ending": 1, "outer_planes_before_relaxing": "Y₂, Y₂ at 0.7 Å, Ge₂ at 1.1 Å, Ge₂ at 2.7 Å", "on_the_relaxed_bare_face": "each element's outermost atom lies at a depth of 0.0 Å for Y and 0.9 Å for Ge", "note": "The lattice lengths are the unstrained crystal's, and the bare levels the strained film's.", "bare_work_function_eV": 3.1}, "fit": "1 cell of Y₅Ge₃(10-10) on 2 of Ti₄O₅(100), with [0001] along [010], in 54.6 Å² and 104 atoms; the film is strained by +2.7% and −2.2% in the plane and +0.1% along its normal", "values": {"work_of_separation_J_per_m2": 2.4, "shortest_distance_across_A": 2.22, "contact_potential_eV": 0.28}, "standard_errors": {"contact_potential_eV": 0.34}, "definitions": {"work_of_separation_J_per_m2": "The energy to part the interface into two relaxed slabs, with the film still strained.", "shortest_distance_across_A": "The shortest distance between an atom of the substrate and one of the film.", "contact_potential_eV": "The film's work function less the substrate's, on the bare faces that join.", "standard_errors": "Rough allowances for tied endings, a field in a slab, charge in r²SCAN's bands or a semimetal's gap on the k-mesh. They aren't statistical, and leave out the method's own error."}, "search": ["the learned potential PET-MAD, with D3's dispersion, relaxed 72 placings of 9 pairs of endings, and has a work of separation of 2.31 J/m² for this one", "Ti₄O₅ ends, before relaxing and in one cell of its face, in TiO, TiO at 0.7 Å, TiO at 1.4 Å, TiO at 2.0 Å", "Y₅Ge₃ ends, before relaxing and in one cell of its face, in Y₂, Y₂ at 0.7 Å, Ge₂ at 1.1 Å, Ge₂ at 2.7 Å"], "other_endings": ["in the same DFT with Ti₄O₅ ending in O, TiO at 0.7 Å, TiO at 1.3 Å, TiO at 2.0 Å, which ranks 0.03 J/m² behind: contact potential −0.40 eV and work of separation 2.39 J/m², with a bare work function of 3.49 eV for Ti₄O₅ and Y–O nearest across (its joined cell's furthest atom, of Y, moved 0.49 Å)", "in the same DFT with Y₅Ge₃ ending in Ge₂, Y₂ at 0.4 Å, Y₂ at 1.1 Å, Y₂Ge₂ at 2.9 Å, which ranks 0.17 J/m² behind: contact potential +1.47 eV and work of separation 2.21 J/m², with a bare work function of 4.29 eV for Y₅Ge₃ and Y–O nearest across (its joined cell's furthest atom, of O, moved 0.59 Å)", "another pair of endings ties with the first, in this ranking or in the potential's alone, so its values could have come first"], "bonding": "shortest distance across 2.22 Å (Y–O, the film's atom first); contacts within 1.17 times their covalent radii and 0.7 Å of both atoms' shortest: Y–O 7.3 per nm² at 2.22–2.55 Å, Ge–Ti 3.7 per nm² at 2.75–3.25 Å, Y–Ti 1.8 per nm² at 3.10 Å", "structure": {"cell_A": [[0.0, 6.59, 0.0], [-8.287, 0.0, 0.0], [0.0, 0.0, 40.32]], "symbols": "O O Ti O Ti Ti O Ti O O O Ti O Ti Ti O Ti O O O Ti O Ti Ti O Ti O O O Ti O Ti Ti O Ti O O O Ti O Ti Ti O Ti O O O Ti O Ti Ti O Ti O O O Ti O Ti Ti O Ti O O O Ti O Ti Ti O Ti O Y Y Ge Ge Y Y Y Y Ge Ge Ge Ge Y Y Y Y Y Y Ge Ge Y Y Y Y Ge Ge Ge Ge Y Y Y Y", "substrate_atoms": 72, "positions_from_the_learned_potential_A": [[-4.15, 6.39, 6.77], [-2.08, 4.44, 7.21], [-0.01, 4.64, 7.37], [-4.15, 2.63, 7.71], [-2.07, 2.63, 8.06], [-0.0, 0.73, 8.32], [-2.08, 0.63, 8.6], [-2.08, 5.14, 9.22], [-4.15, 5.32, 9.21], [-2.07, 3.25, 9.85], [-4.14, 1.23, 10.43], [-2.07, 1.39, 10.6], [-2.07, 6.01, 11.18], [-4.14, 5.87, 11.26], [-2.07, 4.01, 11.7], [-4.14, 3.89, 11.89], [-4.14, 1.87, 12.43], [-2.07, 2.04, 12.55], [-4.14, 0.0, 13.14], [-2.07, 4.55, 13.74], [-0.01, 4.72, 13.89], [-4.06, 2.69, 14.41], [-1.98, 2.57, 14.6], [-0.03, 0.68, 15.07], [-2.08, 0.56, 15.03], [-1.88, 5.2, 15.7], [-4.02, 5.34, 15.78], [-1.93, 3.37, 16.48], [-4.04, 1.27, 16.99], [-1.91, 1.44, 16.94], [-1.92, 6.01, 17.68], [-3.95, 5.87, 17.74], [-2.03, 4.09, 18.5], [-4.05, 4.01, 18.31], [-3.98, 2.12, 18.75], [-1.93, 2.07, 18.92], [-0.01, 6.39, 6.77], [-6.22, 4.44, 7.21], [-4.15, 4.64, 7.37], [-0.0, 2.63, 7.71], [-6.22, 2.63, 8.06], [-4.15, 0.73, 8.32], [-6.22, 0.63, 8.6], [-6.22, 5.14, 9.22], [-0.0, 5.32, 9.21], [-6.22, 3.25, 9.85], [-0.0, 1.23, 10.43], [-6.22, 1.39, 10.6], [-6.21, 6.01, 11.18], [-8.28, 5.87, 11.26], [-6.22, 4.01, 11.7], [-8.29, 3.89, 11.89], [-8.29, 1.87, 12.43], [-6.21, 2.04, 12.55], [-8.29, 0.0, 13.14], [-6.21, 4.55, 13.74], [-4.18, 4.7, 13.86], [-8.21, 2.66, 14.4], [-6.12, 2.65, 14.6], [-4.12, 0.72, 15.0], [-6.18, 0.64, 15.25], [-6.08, 5.11, 15.72], [-8.13, 5.32, 15.88], [-6.14, 3.26, 16.49], [-8.18, 1.27, 17.12], [-6.16, 1.37, 17.27], [-6.06, 5.89, 17.73], [-8.15, 5.9, 17.9], [-6.15, 3.91, 18.44], [-8.21, 3.97, 18.57], [-7.97, 1.95, 19.12], [-5.9, 1.98, 19.27], [-7.24, 1.32, 33.55], [-3.52, 4.55, 33.54], [-4.43, 1.31, 33.36], [-6.33, 4.57, 33.36], [-2.23, 1.29, 31.73], [-0.24, 4.59, 31.72], [-5.38, 2.94, 30.99], [-5.38, 6.23, 31.02], [-2.87, 4.58, 30.66], [-7.88, 1.29, 30.67], [-3.72, 1.29, 29.04], [-7.03, 4.6, 29.05], [-1.23, 2.94, 28.61], [-1.24, 6.23, 28.61], [-4.37, 4.59, 27.93], [-6.39, 1.29, 27.94], [-3.38, 1.3, 26.16], [-7.38, 4.58, 26.16], [-0.38, 1.3, 26.16], [-2.09, 4.58, 26.15], [-6.38, 1.28, 24.36], [-4.32, 4.75, 24.28], [-1.35, 2.9, 23.66], [-1.17, 6.23, 23.82], [-6.98, 4.63, 23.37], [-3.74, 1.1, 23.25], [-7.96, 1.39, 21.77], [-2.84, 4.47, 21.48], [-5.37, 2.95, 21.47], [-5.6, 6.44, 20.6], [-0.03, 4.61, 20.85], [-2.22, 0.61, 20.59]], "relaxed_positions_A": [[-4.15, 6.39, 6.77], [-2.08, 4.44, 7.21], [-0.01, 4.64, 7.37], [-4.15, 2.63, 7.71], [-2.07, 2.63, 8.06], [-0.0, 0.73, 8.32], [-2.08, 0.63, 8.6], [-2.08, 5.14, 9.22], [-4.15, 5.32, 9.21], [-2.07, 3.25, 9.85], [-4.14, 1.23, 10.43], [-2.07, 1.39, 10.6], [-2.07, 6.01, 11.18], [-4.14, 5.87, 11.26], [-2.07, 4.01, 11.7], [-4.14, 3.89, 11.89], [-4.14, 1.87, 12.43], [-2.07, 2.04, 12.55], [-4.14, 0.0, 13.14], [-2.07, 4.55, 13.74], [0.03, 4.73, 13.79], [-4.12, 2.7, 14.38], [-2.05, 2.57, 14.61], [-0.07, 0.75, 15.07], [-2.09, 0.53, 15.01], [-2.09, 5.18, 15.77], [-4.18, 5.34, 15.76], [-2.06, 3.37, 16.5], [-4.13, 1.23, 17.01], [-2.01, 1.46, 16.91], [-2.01, 6.07, 17.65], [-4.02, 5.84, 17.77], [-2.14, 4.17, 18.51], [-4.2, 4.07, 18.55], [-4.14, 2.1, 18.77], [-2.04, 2.11, 18.89], [-0.01, 6.39, 6.77], [-6.22, 4.44, 7.21], [-4.15, 4.64, 7.37], [-0.0, 2.63, 7.71], [-6.22, 2.63, 8.06], [-4.15, 0.73, 8.32], [-6.22, 0.63, 8.6], [-6.22, 5.14, 9.22], [-0.0, 5.32, 9.21], [-6.22, 3.25, 9.85], [-0.0, 1.23, 10.43], [-6.22, 1.39, 10.6], [-6.21, 6.01, 11.18], [-8.28, 5.87, 11.26], [-6.22, 4.01, 11.7], [-8.29, 3.89, 11.89], [-8.29, 1.87, 12.43], [-6.21, 2.04, 12.55], [-8.29, 0.0, 13.14], [-6.21, 4.55, 13.74], [-4.17, 4.72, 13.79], [-8.28, 2.7, 14.38], [-6.2, 2.61, 14.56], [-4.12, 0.73, 15.02], [-6.23, 0.63, 15.24], [-6.24, 5.13, 15.72], [-8.29, 5.37, 15.79], [-6.24, 3.28, 16.44], [-8.26, 1.27, 17.11], [-6.22, 1.43, 17.24], [-6.2, 5.89, 17.64], [-8.31, 5.92, 17.95], [-6.27, 3.91, 18.39], [-8.33, 3.98, 18.64], [-8.06, 1.91, 19.12], [-6.03, 1.97, 19.3], [-7.28, 1.39, 33.62], [-3.56, 4.62, 33.61], [-4.47, 1.38, 33.43], [-6.37, 4.64, 33.43], [-2.27, 1.36, 31.79], [-0.28, 4.66, 31.79], [-5.42, 3.01, 31.06], [-5.42, 6.3, 31.09], [-2.91, 4.65, 30.73], [-7.92, 1.36, 30.74], [-3.76, 1.36, 29.11], [-7.08, 4.67, 29.11], [-1.28, 3.01, 28.68], [-1.28, 6.3, 28.67], [-4.42, 4.66, 28.0], [-6.43, 1.36, 28.0], [-3.42, 1.37, 26.22], [-7.42, 4.65, 26.22], [-0.42, 1.37, 26.22], [-2.13, 4.65, 26.22], [-6.43, 1.34, 24.39], [-4.37, 4.79, 24.34], [-1.35, 2.99, 23.7], [-1.24, 6.3, 23.86], [-7.03, 4.69, 23.39], [-3.79, 1.21, 23.32], [-7.97, 1.38, 21.81], [-2.86, 4.64, 21.64], [-5.42, 3.02, 21.45], [-5.57, 6.5, 20.72], [-0.1, 4.79, 20.85], [-2.31, 0.86, 20.71]], "largest_force_eV_per_A": 0.064}, "run_times": ["structure search with the learned potential PET-MAD and D3 (104 atoms): 395 s on 16 vCPUs (AMD EPYC).", "r²SCAN+rVV10 relaxation of a slab in our DFT code, 7 runs (32 to 104 atoms): 71 to 769 s each on 16 vCPUs (AMD EPYC, Intel Xeon).", "r²SCAN+rVV10 single point of a slab in our DFT code, 6 runs (32 to 104 atoms): 34 to 324 s each on 16 vCPUs (Intel Xeon).", "r²SCAN+rVV10 relaxation of a slab in our DFT code (32 atoms): 197 s on 16 vCPUs (Intel Xeon).", "r²SCAN+rVV10 single point of a slab in our DFT code (32 atoms): 117 s on 16 vCPUs (Intel Xeon)."]}